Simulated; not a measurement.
{"formula": "C17H13AgClN3O4S", "space_group": "P-1", "property": "band gap", "method": {"name": "HSE06, without phonons or spin–orbit coupling, but for the values that name the coupling", "program": "dft", "known_error": "In our tests on 80 compounds of Cu or Ag, HSE06 missed the measured gap by 0.35 eV on average, and was usually too narrow."}, "notes": ["Coordinates of k are in the reciprocal axes of the conventional cell."], "structure": {"cell": {"a": 7.366, "b": 10.607, "c": 11.256, "alpha": 77.07, "beta": 71.21, "gamma": 77.96}, "sites": [["Ag", "2i", 0.0922, 0.0518, 0.0767], ["C", "2i", 0.0909, 0.0588, 0.6372], ["C", "2i", 0.154, 0.8348, 0.6898], ["C", "2i", 0.1813, 0.4266, 0.1796], ["C", "2i", 0.2043, 0.0557, 0.5129], ["C", "2i", 0.2074, 0.3846, 0.0658], ["C", "2i", 0.2474, 0.7287, 0.0334], ["C", "2i", 0.2672, 0.8228, 0.5671], ["C", "2i", 0.2932, 0.171, 0.8], ["C", "2i", 0.2971, 0.9357, 0.4756], ["C", "2i", 0.3412, 0.4256, 0.2213], ["C", "2i", 0.3926, 0.3388, 0.9958], ["C", "2i", 0.4094, 0.0304, 0.2449], ["C", "2i", 0.4247, 0.1757, 0.68], ["C", "2i", 0.4261, 0.9292, 0.346], ["C", "2i", 0.4466, 0.6669, 0.9626], ["C", "2i", 0.4582, 0.9751, 0.8735], ["C", "2i", 0.4741, 0.6206, 0.8509], ["O", "2i", 0.1106, 0.7322, 0.9886], ["O", "2i", 0.221, 0.3874, 0.4707], ["O", "2i", 0.2354, 0.7776, 0.129], ["O", "2i", 0.4816, 0.5109, 0.643], ["N", "2i", 0.0679, 0.9506, 0.7254], ["N", "2i", 0.1941, 0.6199, 0.3701], ["N", "2i", 0.3084, 0.0715, 0.8954], ["H", "2i", 0.0175, 0.1498, 0.67], ["H", "2i", 0.05, 0.6136, 0.4097], ["H", "2i", 0.0826, 0.386, 0.0341], ["H", "2i", 0.1302, 0.7504, 0.7641], ["H", "2i", 0.1686, 0.2462, 0.8225], ["H", "2i", 0.2246, 0.682, 0.2831], ["H", "2i", 0.2232, 0.1478, 0.4484], ["H", "2i", 0.2947, 0.1132, 0.2564], ["H", "2i", 0.3289, 0.726, 0.5445], ["H", "2i", 0.3503, 0.6188, 0.8201], ["H", "2i", 0.403, 0.2579, 0.6066], ["H", "2i", 0.4144, 0.3061, 0.907], ["H", "2i", 0.4695, 0.9001, 0.9544], ["S", "2i", 0.3237, 0.4773, 0.3654], ["Cl", "2i", 0.0529, 0.5203, 0.7349]], "relaxed_in": "r²SCAN+rVV10", "starting_structure": "a measured one from the Crystallography Open Database"}, "values": {"band_gap_eV": 2.74, "gap_type": "indirect, but nearly direct", "valence_top_at": "zone-boundary point k = (0, 0, 0.5)", "conduction_bottom_at": "zone-boundary point k = (0.5, 0.5, 0.5)", "least_direct_gap_eV": 2.76, "least_direct_gap_at": "zone-boundary point k = (0.5, 0.5, 0.5)", "band_gap_with_spin_orbit_eV": 2.73}, "ground_state": {"method": "r²SCAN+rVV10", "program": "dft", "energy_above_hull_meV_per_atom": 283, "band_gap_eV": 1.68, "magnetic_order": "none"}, "notes_on_the_results": {"notes": ["The gap with spin–orbit coupling is HSE06's, less the 0.01 eV that the coupling takes from the gap in r²SCAN on this structure."]}, "run_times": {"this_property": ["HSE06 single point with band energies (80 atoms, 12 k-points, bands at 7 k-points): 45 s on 32 vCPUs (AMD EPYC).", "r²SCAN single point, 2 runs (80 atoms): 11 s (12 k-points) and 15 s (60 k-points) on 16 vCPUs (AMD EPYC).", "r²SCAN single point with band energies, 2 runs (80 atoms, 12 k-points): 20 s (bands at 22 k-points) and 32 s (bands at 68 k-points) on 16 vCPUs.", "r²SCAN+SOC single point with band energies (80 atoms, 12 k-points, with a search for the band edges over many further k-points): 42 s on 16 vCPUs (AMD EPYC).", "Together these used 56 vCPU-minutes.", "Of these, the runs added for a study of the band edges with spin–orbit coupling (methods run: r²SCAN, r²SCAN+SOC) used 32 vCPU-minutes.", "A calculation may also rest on runs that weren't added for it."]}}